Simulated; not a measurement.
{"formula": "HfZrO4", "space_group": "P-4m2", "property": "vacancy", "of": {"defect": "O vacancy", "site": ["O", "2g", 0, 0.5, 0.6979], "charge": 0}, "method": {"name": "r²SCAN supercell, relaxed in a fixed cell", "program": "dft", "known_error": "In 25 pure metals the vacancy's energy was 0.3 eV from the measured one on average and up to 1.1 eV off, and O's in twelve oxides 0.8 eV and up to 1.9; no alloy or metallic compound was checked, and of magnetic compounds only two oxides, whose O vacancies were 0.3 and 0.9 eV too high."}, "notes": ["It is in a supercell of 96 atoms that repeats every 10.4 Å.", "In the compound the chemical potential of O is at most its element's, and wherever it is lower, the vacancy costs less by as much.", "Only the neutral defect was calculated, though in a crystal with a gap a charged one may cost less.", "An element's sites are numbered in the order in which the structure lists them.", "The values leave out spin–orbit coupling.", "The remaining notes are on the crystal's structure and ground state.", "The gap in r²SCAN is typically 20 to 30% too narrow, by our tests."], "structure": {"cell": {"a": 3.589, "c": 5.215}, "sites": [["Hf", "1a", 0, 0, 0], ["Zr", "1c", 0.5, 0.5, 0.5], ["O", "2g", 0, 0.5, 0.1951], ["O", "2g", 0, 0.5, 0.6979]], "relaxed_in": "r²SCAN", "starting_structure": "an ordered model of a disordered alloy, made by putting other elements into a structure from the Materials Project or the Crystallography Open Database and relaxing it with the learned potential PET-OMat"}, "values": {"formation_energy_with_its_atom_put_in_its_element_eV": 6.21, "the_same_with_no_atom_moved_eV": 6.47, "element_as": "O₂ molecules", "change_of_net_moment_muB": 0.0}, "ground_state": {"method": "r²SCAN", "program": "dft", "energy_above_hull_meV_per_atom": 38, "magnetic_order": "none"}, "notes_on_the_results": {"notes": ["Of the sites that DFT relaxed, the cheapest is O2.", "Relaxing moves the nearest atoms: 2 Zr by 0.10 Å inwards on average; 2 Hf by 0.05 Å outwards on average.", "The crystal's gap in r²SCAN is 4.85 eV, and the vacancy leaves 2.0 electrons in it, about 3.1 eV above the valence band.", "A learned potential (PET-OMat) gave DFT its first guesses, and found no other low minimum by pushing the atoms around this vacancy. Also relaxed: O1, 0.22 eV higher (its largest move is O's 0.14 Å and its highest filled level lies about 3.0 eV above the valence band)."]}, "run_times": {"this_property": ["The learned potential PET-OMat, relaxations of a supercell with a vacancy (95 atoms, 2 defect positions): 66 s on 16 vCPUs (Intel Xeon).", "r²SCAN relaxation in a fixed cell, 3 runs (2×2×2 k-mesh): from 35 s (96 atoms, 5 steps) to 65 s (95 atoms, 9 steps) on 16 vCPUs (AMD EPYC), summing to 2.8 min.", "r²SCAN single point, 7 runs (95 atoms): from 24 s (2×2×2 k-mesh) to 71 s (3×3×3 k-mesh) on 16 vCPUs (AMD EPYC), summing to 5.2 min.", "r²SCAN single point, 2 runs (6 atoms): 6 s (128 k-points) and 8 s (432 k-points) on 4 vCPUs (AMD EPYC).", "Together these used 2.4 vCPU-hours.", "Its runs, timed or not, include those on the perfect crystal, but not any shared ones behind its element's energy."]}}